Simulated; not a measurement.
{"formula": "C14H19NO3S", "space_group": "P-1", "property": "effective masses", "method": {"name": "r²SCAN+rVV10 without spin–orbit coupling or phonons, as the bare bands' conductivity masses, averaged over each edge's carriers at 300 K", "program": "The DFT code and BoltzTraP2 26.3.1"}, "notes": ["A carrier's mass is the harmonic mean over directions.", "The distance to the next band is the least at one k-point, among the states within 0.1 eV of the edge.", "A density-of-states mass gives the effective density of states at 300 K, and can lie under the conductivity mass where a band isn't parabolic.", "Values are capped at 50 mₑ. A heavier mass is only rough, and the interpolation's noise can make it far too light.", "Coordinates of k are in the reciprocal axes of the conventional cell.", "The remaining notes are on the crystal's structure and ground state.", "In a crystal of molecules, the gap in r²SCAN+rVV10 was typically 35 to 45% narrower than by G₀W₀ in our tests."], "structure": {"cell": {"a": 5.25, "b": 10.731, "c": 11.139, "alpha": 94.86, "beta": 90, "gamma": 91.59}, "sites": [["C", "2i", -0.0024, 0.1956, 0.4177], ["C", "2i", 0.0636, 0.9951, 0.7674], ["C", "2i", 0.0732, 0.6936, 0.0428], ["C", "2i", 0.1059, 0.095, 0.8696], ["C", "2i", 0.1158, 0.8179, 0.1179], ["C", "2i", 0.1223, 0.9966, 0.3211], ["C", "2i", 0.152, 0.093, 0.4132], ["C", "2i", 0.1911, 0.7949, 0.6687], ["C", "2i", 0.1877, 0.7765, 0.2406], ["C", "2i", 0.2201, 0.8903, 0.7608], ["C", "2i", 0.2386, 0.4909, 0.3511], ["C", "2i", 0.2851, 0.6122, 0.0849], ["C", "2i", 0.2947, 0.886, 0.3213], ["C", "2i", 0.4371, 0.2124, 0.1542], ["H", "2i", 0.024, 0.269, 0.4898], ["H", "2i", 0.0154, 0.7375, 0.2819], ["H", "2i", 0.0811, 0.7013, 0.9457], ["H", "2i", 0.1129, 0.3466, 0.9348], ["H", "2i", 0.0957, 0.5506, 0.3953], ["H", "2i", 0.1388, 0.0511, 0.953], ["H", "2i", 0.152, 0.434, 0.2755], ["H", "2i", 0.2174, 0.516, 0.0935], ["H", "2i", 0.2812, 0.1496, 0.854], ["H", "2i", 0.2824, 0.8679, 0.0836], ["H", "2i", 0.3125, 0.7148, 0.6633], ["H", "2i", 0.2955, 0.0863, 0.4822], ["H", "2i", 0.3215, 0.4315, 0.4148], ["H", "2i", 0.317, 0.8617, 0.4138], ["H", "2i", 0.3214, 0.1979, 0.0731], ["H", "2i", 0.3146, 0.2137, 0.2335], ["H", "2i", 0.4483, 0.6089, 0.0244], ["H", "2i", 0.455, 0.6991, 0.8452], ["H", "2i", 0.4848, 0.9124, 0.2902], ["O", "2i", 0.3352, 0.4919, 0.768], ["O", "2i", 0.3979, 0.891, 0.8498], ["O", "2i", 0.4196, 0.3333, 0.5979], ["N", "2i", 0.3659, 0.6754, 0.2039], ["S", "2i", 0.4877, 0.5873, 0.2995]], "relaxed_in": "r²SCAN+rVV10", "starting_structure": "a measured one from the Crystallography Open Database"}, "values": {"electron_mass_mₑ": 15, "electron_masses_by_direction_mₑ": {"at 29° from a": 9.9, "at 11° from [101]": 12, "at 5° from b": 42}, "electron_density_of_states_mass_mₑ": 11, "effective_density_of_conduction_states_at_300_K_per_cm3": 9.3e+20, "conduction_bottom_at": "zone-boundary point k = (0.5, −0.5, 0.5)", "distance_to_the_next_conduction_band_eV": 0.0, "hole_mass_mₑ": 7.4, "hole_masses_by_direction_mₑ": {"along a": 2.9, "along c": 18, "normal to the ac plane": "over 50"}, "hole_density_of_states_mass_mₑ": 6.2, "effective_density_of_valence_states_at_300_K_per_cm3": 3.9e+20, "valence_top_at": "zone-boundary point k = (0.5, −0.5, 0.5)", "distance_to_the_next_valence_band_eV": 0.21}, "ground_state": {"method": "r²SCAN+rVV10", "program": "dft", "energy_above_hull_meV_per_atom": 169, "magnetic_order": "none"}, "notes_on_the_results": {"notes": ["Holes, whose edge lies at the zone-boundary point k = (0.5, −0.5, 0.5): 2.87 mₑ along a, 18.3 along c and 860 normal to the ac plane, with a harmonic mean of 7.42. Their density-of-states mass, with all bands and valleys, is 6.23 mₑ. At the edge's own wavevector, the next band lies 0.28 eV lower. Among the states within 0.1 eV of the edge, that vertical distance falls to about 0.21 eV."], "on_the_method": {"known_error": "We have no test on crystals of molecules or on bands as narrow as its electrons' and holes', whose masses depend strongly on the functional, and whose real carriers often hop as small polarons."}}, "run_times": {"this_property": ["r²SCAN+rVV10 single point with band energies, 6 runs (76 atoms, 16 k-points): from 11 s (bands at 1 k-point) to 3.1 min (bands at 320 k-points) on 16 vCPUs (Intel Xeon), summing to 8.4 min.", "BoltzTraP2, band interpolation and Boltzmann transport (76 atoms, 6 bands, 357 irreducible k-points): 3 s on 4 vCPUs (AMD EPYC).", "Together these used 2.3 vCPU-hours."]}}